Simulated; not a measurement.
{"formula": "CaIn2S4", "space_group": "Cccm", "property": "point defect", "of": {"defect": "Sn on In's site"}, "method": {"name": "HSE06 supercell at one k-point, with the atoms held where r²SCAN left them after a search in PBEsol, and corrected for its size", "program": "VASP 6.6.1, with our DFT code for the band gap and the permittivities, and pydefect 0.10.1 for the correction"}, "notes": ["Charges from +1 to −1 were calculated, in a supercell of 56 atoms whose images lie 12.1 Å apart. There, at one mean-value k-point, away from Γ, VASP relaxed eleven defect structures with PBEsol, and then, with r²SCAN, the best at each charge that the defect held. A relaxation stops, often at its first step in the second functional, once it is predicted to gain under 4 meV more in the first or 8 meV in the second, and that gain is counted. One that runs out of steps may have up to 50 meV left. The size correction (after Kumagai and Oba) uses a static permittivity of 10.2 to 14.9 by axis.", "Only the nearest neighbours are listed, so longer bonds may be left out.", "The remaining notes are on the crystal's structure and ground state.", "The gap in r²SCAN is typically 20 to 30% too narrow, by our tests."], "caution": "Some of these results are doubtful; see the notes after them.", "values": {"host_band_gap_eV": 3.11, "stable_charges": [1, -1], "further_charges_may_be_stable": true, "transition_levels": [{"charges": "+1/-1", "above_valence_band_eV": 2.27, "below_conduction_band_eV": 0.84}]}, "structure": {"cell": {"a": 6.544, "b": 10.208, "c": 10.259}, "sites": [["Ca", "4a", 0, 0, 0.25], ["In", "8l", 0.0036, 0.2813, 0], ["S", "8k", 0.25, 0.25, 0.1818], ["S", "8l", 0.2117, 0.9292, 0]], "relaxed_in": "r²SCAN", "starting_structure": "a calculated one from the Open Quantum Materials Database"}, "ground_state": {"method": "r²SCAN", "program": "our DFT code", "energy_above_hull_meV_per_atom": 41, "magnetic_order": "none"}, "notes_on_the_results": {"notes": ["VASP then ran HSE06 on three of the defect's structures and on the perfect cell, with the atoms held. Those are the states that were stable in r²SCAN or might become so, and the hybrid hasn't tested any other charge. The valence-band top is the perfect cell's highest level, moved by r²SCAN's step from its k-point to the true top, and the gap of 3.1 eV is HSE06's by our DFT code.", "As the Fermi level rises through the gap, the defect's charge goes from +1 to −1. (+1/−1) lies 2.27 eV above the valence-band top and 0.84 eV below the conduction-band bottom. It takes more than one electron at once, but there the charge 0 lies 0.02 eV higher, so near that a negative U isn't shown.", "Counting from the valence-band top, the study from r²SCAN's energies, in the same gap, has (+1/0) at 2.20 eV; (0/−1) at 2.26 eV.", "At a charge of +1, it has 4 S at 2.38 to 2.47 Å, where In had 4 S at 2.43 to 2.57 Å. At a charge of −1, it has 5 S at 2.73 to 3.13 Å and 1 In at 3.28 Å, where In had 4 S at 2.43 to 2.57 Å and 1 In at 3.29 Å, and lies 0.3 Å off the site.", "HSE06 often makes so wide a gap too narrow, by a few tenths of an eV or, in the widest, by over 2 eV, so levels may lie further from one edge or both than is given, and one just inside the true gap may be missed."], "on_the_method": {"known_error": "Twenty donors' levels were 0.13 eV from measured ones on average, but the eight deeper than 0.1 eV were 0.3 off and the worst 1.2."}}, "run_times": {"this_property": ["Our DFT code, r²SCAN single point (14 atoms, 32 k-points): 16 s on 4 vCPUs (Intel Xeon).", "Our DFT code, HSE06 single point with band energies (14 atoms, 32 k-points, bands at 4 k-points): 4.3 min on 16 vCPUs (Intel Xeon).", "Our DFT code, r²SCAN single point with band energies (14 atoms, 75 k-points, bands at 4 k-points): 28 s on 4 vCPUs (Intel Xeon).", "Our DFT code, r²SCAN DFPT Γ-point phonons, permittivity and Born charges with their ground state (14 atoms, 48 k-points, further k-points of its own for the field's response): 32 s on 16 vCPUs (AMD EPYC).", "pydefect, finite-size charge corrections, 12 runs: 2 to 3 s each on 4 vCPUs, summing to 26 s.", "Its runs, timed or not, include those on the perfect crystal, and the semilocal search for the defect's structures."]}}